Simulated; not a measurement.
{"material": "amorphous Sc₀.₉Ta₀.₁O₁.₆ on GaN", "family": "amorphous insulators on GaN and silicon carbide", "design": {"channel": "GaN", "host": "Sc", "guest": "Ta", "share": 0.1, "nitrogen": 0}, "what": "one periodic stack of partly crystallised Sc₀.₉Ta₀.₁O₁.₆ and GaN(0001), with two interfaces", "formula": "Ga120Sc38Ta4H18N120O76", "method": "Quenched from the melt with the learned potential PET-MAD, and partly relaxed in r²SCAN with the channel's inner planes held. The barriers use this stack's line-up, HSE06 edges for the channel, and dielectric-dependent PBE0 edges for the vibrating glass. The channel is two mirrored halves, whose backs are capped with hydrogen and face each other across a gap.", "check_against_measurements": {"summary": "Barriers for holes were compared with 18 photoemission values from three groups, mostly of simple oxides on GaN. A change of insulator within one group's values was 0.63 eV off, against 1.03 eV for predicting no change, but among the metal oxides alone it was hardly better than predicting no change. Barriers for electrons failed the same check (1.6 eV off, no better than no change), and oxynitrides, the interface's own dipole and the other properties are unchecked.", "properties": {"barrier for holes": {"bar": "missed, with an error in a change of 0.63 eV, where 0.5 was allowed and predicting no change gives 1.03", "least_change_taken_as_resolved": "0.65 eV"}}, "failed": {"barrier for electrons": "an error in a change of 1.63 eV, against a bar of 0.50 and 1.60 for predicting no change"}}, "known_limit": "Against 12 measured cases on GaN and SiC, ten of this method's conduction edges were within about 0.8 eV, as often high as low. MgO's was about 3 eV too low, and that of an oxide of Al and Ti 1.5 eV too high. So a change in the barrier for electrons between insulators was no better than predicting none.", "caveats": ["By our own rule, a cell is partly crystallised if its cations' strongest Bragg peak is over half a perfect crystal's. Glassy ones have 0.15 to 0.4 of it, and some lie between.", "The hybrid's gaps of these glasses can miss those of real films by about 2 eV either way. Silica's is 9.9 eV against a measured 8.9 (Afanas'ev and Stesmans, 2000), and MgO's barriers on GaN are 2.3 eV for holes and 0.1 for electrons, against a measured 1.2 and 2.8 (Supardan and colleagues, 2019)."], "quench_ps": 13.8, "partly_crystallised": true, "strongest_bragg_peak_of_the_cations": 0.557, "barriers_ev": {"electrons": 2.202, "holes": 0.395}, "r2scan_gap_at_one_k_point_ev": 2.009, "largest_force_left_ev_angstrom": 0.059, "structure_from_learned_potential": {"lattice_angstrom": [[9.567, 5.524, 0.0], [-9.567, 5.524, 0.0], [0.0, 0.0, 44.374]], "sites_fractional": [["Ga", 0.996, 0.4961, 0.6312], ["Ga", 0.1627, 0.8275, 0.6324], ["Ga", 0.995, 0.9947, 0.6321], ["Ga", 0.1627, 0.3288, 0.6326], ["Ga", 0.3278, 0.6608, 0.6317], ["Ga", 0.3299, 0.1624, 0.6318], ["Ga", 0.4962, 0.4931, 0.6336], ["Ga", 0.6633, 0.828, 0.6316], ["Ga", 0.4955, 0.9945, 0.6306], ["Ga", 0.6638, 0.3303, 0.6303], ["Ga", 0.8297, 0.6611, 0.6313], ["Ga", 0.8304, 0.162, 0.6321], ["N", 0.1622, 0.6624, 0.6174], ["N", 0.328, 0.9947, 0.6177], ["N", 0.1624, 0.1617, 0.618], ["N", 0.3307, 0.4948, 0.6186], ["N", 0.4968, 0.8277, 0.6175], ["N", 0.496, 0.3283, 0.6176], ["N", 0.6628, 0.6612, 0.6181], ["N", 0.8298, 0.9956, 0.6179], ["N", 0.6639, 0.1624, 0.6176], ["N", 0.8306, 0.4965, 0.617], ["N", 0.9967, 0.829, 0.6181], ["N", 0.9963, 0.3294, 0.6179], ["Ga", 0.1663, 0.6665, 0.5735], ["Ga", 0.3324, 0.9994, 0.5736], ["Ga", 0.1661, 0.1661, 0.5739], ["Ga", 0.3333, 0.4991, 0.5742], ["Ga", 0.4997, 0.8325, 0.5735], ["Ga", 0.4993, 0.333, 0.5736], ["Ga", 0.6659, 0.6656, 0.5739], ["Ga", 0.8331, 0.9996, 0.5737], ["Ga", 0.6667, 0.1662, 0.5735], ["Ga", 0.8334, 0.4999, 0.5732], ["Ga", 0.9999, 0.833, 0.5738], ["Ga", 0.9997, 0.3328, 0.5737], ["N", 0.0, 0.5, 0.5594], ["N", 0.1667, 0.8333, 0.5594], ["N", 0.0, 0.0, 0.5594], ["N", 0.1667, 0.3333, 0.5594], ["N", 0.3333, 0.6667, 0.5594], ["N", 0.3333, 0.1667, 0.5594], ["N", 0.5, 0.5, 0.5594], ["N", 0.6667, 0.8333, 0.5594], ["N", 0.5, 0.0, 0.5594], ["N", 0.6667, 0.3333, 0.5594], ["N", 0.8333, 0.6667, 0.5594], ["N", 0.8333, 0.1667, 0.5594], ["Ga", 0.0, 0.5, 0.5152], ["Ga", 0.1667, 0.8333, 0.5152], ["Ga", 0.0, 0.0, 0.5152], ["Ga", 0.1667, 0.3333, 0.5152], ["Ga", 0.3333, 0.6667, 0.5152], ["Ga", 0.3333, 0.1667, 0.5152], ["Ga", 0.5, 0.5, 0.5152], ["Ga", 0.6667, 0.8333, 0.5152], ["Ga", 0.5, 0.0, 0.5152], ["Ga", 0.6667, 0.3333, 0.5152], ["Ga", 0.8333, 0.6667, 0.5152], ["Ga", 0.8333, 0.1667, 0.5152], ["N", 0.1667, 0.6667, 0.5008], ["N", 0.3333, 1.0, 0.5008], ["N", 0.1667, 0.1667, 0.5008], ["N", 0.3333, 0.5, 0.5008], ["N", 0.5, 0.8333, 0.5008], ["N", 0.5, 0.3333, 0.5008], ["N", 0.6667, 0.6667, 0.5008], ["N", 0.8333, 1.0, 0.5008], ["N", 0.6667, 0.1667, 0.5008], ["N", 0.8333, 0.5, 0.5008], ["N", 0.0, 0.8333, 0.5008], ["N", 1.0, 0.3333, 0.5008], ["Ga", 0.1667, 0.6667, 0.4567], ["Ga", 0.3333, 1.0, 0.4567], ["Ga", 0.1667, 0.1667, 0.4567], ["Ga", 0.3333, 0.5, 0.4567], ["Ga", 0.5, 0.8333, 0.4567], ["Ga", 0.5, 0.3333, 0.4567], ["Ga", 0.6667, 0.6667, 0.4567], ["Ga", 0.8333, 1.0, 0.4567], ["Ga", 0.6667, 0.1667, 0.4567], ["Ga", 0.8333, 0.5, 0.4567], ["Ga", 0.0, 0.8333, 0.4567], ["Ga", 1.0, 0.3333, 0.4567], ["N", 0.0, 0.5, 0.4423], ["N", 0.1667, 0.8333, 0.4423], ["N", 0.0, 0.0, 0.4423], ["N", 0.1667, 0.3333, 0.4423], ["N", 0.3333, 0.6667, 0.4423], ["N", 0.3333, 0.1667, 0.4423], ["N", 0.5, 0.5, 0.4423], ["N", 0.6667, 0.8333, 0.4423], ["N", 0.5, 0.0, 0.4423], ["N", 0.6667, 0.3333, 0.4423], ["N", 0.8333, 0.6667, 0.4423], ["N", 0.8333, 0.1667, 0.4423], ["Ga", 0.0, 0.5, 0.3982], ["Ga", 0.1667, 0.8333, 0.3982], ["Ga", 0.0, 0.0, 0.3982], ["Ga", 0.1667, 0.3333, 0.3982], ["Ga", 0.3333, 0.6667, 0.3982], ["Ga", 0.3333, 0.1667, 0.3982], ["Ga", 0.5, 0.5, 0.3982], ["Ga", 0.6667, 0.8333, 0.3982], ["Ga", 0.5, 0.0, 0.3982], ["Ga", 0.6667, 0.3333, 0.3982], ["Ga", 0.8333, 0.6667, 0.3982], ["Ga", 0.8333, 0.1667, 0.3982], ["N", 0.1667, 0.6667, 0.3838], ["N", 0.3333, 1.0, 0.3838], ["N", 0.1667, 0.1667, 0.3838], ["N", 0.3333, 0.5, 0.3838], ["N", 0.5, 0.8333, 0.3838], ["N", 0.5, 0.3333, 0.3838], ["N", 0.6667, 0.6667, 0.3838], ["N", 0.8333, 1.0, 0.3838], ["N", 0.6667, 0.1667, 0.3838], ["N", 0.8333, 0.5, 0.3838], ["N", 0.0, 0.8333, 0.3838], ["N", 1.0, 0.3333, 0.3838], ["H", 0.3333, 1.0, 0.3608], ["H", 0.1667, 0.1667, 0.3608], ["H", 0.3333, 0.5, 0.3608], ["H", 0.5, 0.8333, 0.3608], ["H", 0.6667, 0.6667, 0.3608], ["H", 0.6667, 0.1667, 0.3608], ["H", 0.8333, 0.5, 0.3608], ["H", 0.0, 0.8333, 0.3608], ["H", 1.0, 0.3333, 0.3608], ["Ga", 0.002, 0.5037, 0.0013], ["Ga", 0.1676, 0.8344, 0.0007], ["Ga", 0.0024, 0.003, 0.998], ["Ga", 0.1673, 0.3359, 0.0002], ["Ga", 0.3359, 0.6714, 0.0019], ["Ga", 0.3332, 0.1648, 0.001], ["Ga", 0.5015, 0.5007, 0.0014], ["Ga", 0.67, 0.8345, 0.9983], ["Ga", 0.5018, 0.0004, 0.0007], ["Ga", 0.6717, 0.3354, 0.0014], ["Ga", 0.8352, 0.6689, 0.999], ["Ga", 0.8372, 0.1706, 0.0005], ["N", 0.1679, 0.6691, 0.0152], ["N", 0.3342, 0.9991, 0.0149], ["N", 0.1673, 0.1684, 0.014], ["N", 0.3344, 0.5018, 0.0148], ["N", 0.5055, 0.8347, 0.015], ["N", 0.5016, 0.333, 0.0146], ["N", 0.6691, 0.6683, 0.0137], ["N", 0.8366, 0.0023, 0.0137], ["N", 0.6688, 0.1674, 0.0148], ["N", 0.835, 0.5044, 0.0151], ["N", 0.0012, 0.8367, 0.0138], ["N", 0.0017, 0.337, 0.0149], ["Ga", 0.1668, 0.6671, 0.059], ["Ga", 0.3336, 0.9997, 0.0588], ["Ga", 0.1662, 0.1665, 0.0582], ["Ga", 0.3333, 0.5, 0.0587], ["Ga", 0.5015, 0.8337, 0.0586], ["Ga", 0.5002, 0.3331, 0.0587], ["Ga", 0.6675, 0.6675, 0.0582], ["Ga", 0.834, 0.0, 0.0579], ["Ga", 0.6671, 0.1666, 0.0587], ["Ga", 0.8336, 0.501, 0.0588], ["Ga", 0.0001, 0.8341, 0.0581], ["Ga", 0.0002, 0.3337, 0.0588], ["N", 0.0, 0.5, 0.073], ["N", 0.1667, 0.8333, 0.073], ["N", 0.0, 0.0, 0.073], ["N", 0.1667, 0.3333, 0.073], ["N", 0.3333, 0.6667, 0.073], ["N", 0.3333, 0.1667, 0.073], ["N", 0.5, 0.5, 0.073], ["N", 0.6667, 0.8333, 0.073], ["N", 0.5, 0.0, 0.073], ["N", 0.6667, 0.3333, 0.073], ["N", 0.8333, 0.6667, 0.073], ["N", 0.8333, 0.1667, 0.073], ["Ga", 0.0, 0.5, 0.1171], ["Ga", 0.1667, 0.8333, 0.1171], ["Ga", 0.0, 0.0, 0.1171], ["Ga", 0.1667, 0.3333, 0.1171], ["Ga", 0.3333, 0.6667, 0.1171], ["Ga", 0.3333, 0.1667, 0.1171], ["Ga", 0.5, 0.5, 0.1171], ["Ga", 0.6667, 0.8333, 0.1171], ["Ga", 0.5, 0.0, 0.1171], ["Ga", 0.6667, 0.3333, 0.1171], ["Ga", 0.8333, 0.6667, 0.1171], ["Ga", 0.8333, 0.1667, 0.1171], ["N", 0.1667, 0.6667, 0.1315], ["N", 0.3333, 1.0, 0.1315], ["N", 0.1667, 0.1667, 0.1315], ["N", 0.3333, 0.5, 0.1315], ["N", 0.5, 0.8333, 0.1315], ["N", 0.5, 0.3333, 0.1315], ["N", 0.6667, 0.6667, 0.1315], ["N", 0.8333, 1.0, 0.1315], ["N", 0.6667, 0.1667, 0.1315], ["N", 0.8333, 0.5, 0.1315], ["N", 0.0, 0.8333, 0.1315], ["N", 1.0, 0.3333, 0.1315], ["Ga", 0.1667, 0.6667, 0.1756], ["Ga", 0.3333, 1.0, 0.1756], ["Ga", 0.1667, 0.1667, 0.1756], ["Ga", 0.3333, 0.5, 0.1756], ["Ga", 0.5, 0.8333, 0.1756], ["Ga", 0.5, 0.3333, 0.1756], ["Ga", 0.6667, 0.6667, 0.1756], ["Ga", 0.8333, 1.0, 0.1756], ["Ga", 0.6667, 0.1667, 0.1756], ["Ga", 0.8333, 0.5, 0.1756], ["Ga", 0.0, 0.8333, 0.1756], ["Ga", 1.0, 0.3333, 0.1756], ["N", 0.0, 0.5, 0.19], ["N", 0.1667, 0.8333, 0.19], ["N", 0.0, 0.0, 0.19], ["N", 0.1667, 0.3333, 0.19], ["N", 0.3333, 0.6667, 0.19], ["N", 0.3333, 0.1667, 0.19], ["N", 0.5, 0.5, 0.19], ["N", 0.6667, 0.8333, 0.19], ["N", 0.5, 0.0, 0.19], ["N", 0.6667, 0.3333, 0.19], ["N", 0.8333, 0.6667, 0.19], ["N", 0.8333, 0.1667, 0.19], ["Ga", 0.0, 0.5, 0.2341], ["Ga", 0.1667, 0.8333, 0.2341], ["Ga", 0.0, 0.0, 0.2341], ["Ga", 0.1667, 0.3333, 0.2341], ["Ga", 0.3333, 0.6667, 0.2341], ["Ga", 0.3333, 0.1667, 0.2341], ["Ga", 0.5, 0.5, 0.2341], ["Ga", 0.6667, 0.8333, 0.2341], ["Ga", 0.5, 0.0, 0.2341], ["Ga", 0.6667, 0.3333, 0.2341], ["Ga", 0.8333, 0.6667, 0.2341], ["Ga", 0.8333, 0.1667, 0.2341], ["N", 0.1667, 0.6667, 0.2485], ["N", 0.3333, 1.0, 0.2485], ["N", 0.1667, 0.1667, 0.2485], ["N", 0.3333, 0.5, 0.2485], ["N", 0.5, 0.8333, 0.2485], ["N", 0.5, 0.3333, 0.2485], ["N", 0.6667, 0.6667, 0.2485], ["N", 0.8333, 1.0, 0.2485], ["N", 0.6667, 0.1667, 0.2485], ["N", 0.8333, 0.5, 0.2485], ["N", 0.0, 0.8333, 0.2485], ["N", 1.0, 0.3333, 0.2485], ["H", 0.3333, 1.0, 0.2715], ["H", 0.1667, 0.1667, 0.2715], ["H", 0.3333, 0.5, 0.2715], ["H", 0.5, 0.8333, 0.2715], ["H", 0.6667, 0.6667, 0.2715], ["H", 0.6667, 0.1667, 0.2715], ["H", 0.8333, 0.5, 0.2715], ["H", 0.0, 0.8333, 0.2715], ["H", 1.0, 0.3333, 0.2715], ["O", 0.6779, 0.3364, 0.6724], ["Sc", 0.9895, 0.502, 0.7646], ["O", 0.9751, 0.6385, 0.7225], ["O", 0.3159, 0.6673, 0.6727], ["O", 0.3865, 0.5394, 0.8988], ["O", 0.3147, 0.5138, 0.8025], ["O", 0.8302, 0.6482, 0.6739], ["Sc", 0.8298, 0.3372, 0.9334], ["O", 0.6584, 0.9841, 0.8625], ["Sc", 0.6533, 0.1539, 0.6971], ["O", 0.3621, 0.0144, 0.7719], ["O", 0.4871, 0.4856, 0.9596], ["Sc", 0.6732, 0.0044, 0.9359], ["O", 0.0187, 0.6699, 0.8578], ["O", 0.7334, 0.7499, 0.8886], ["O", 0.2737, 0.1264, 0.8087], ["O", 0.4234, 0.1262, 0.8566], ["Sc", 0.8417, 0.8514, 0.9271], ["O", 0.1553, 0.9815, 0.7216], ["Sc", 0.5447, 0.7363, 0.8801], ["Sc", 0.3256, 0.6968, 0.8168], ["O", 0.1548, 0.8213, 0.6747], ["O", 0.8227, 0.334, 0.7197], ["Sc", 0.5074, 0.3279, 0.9422], ["O", 0.3372, 0.8295, 0.7215], ["Sc", 0.8574, 0.7379, 0.8548], ["Ta", 0.9977, 0.6685, 0.9334], ["O", 0.5086, 0.4827, 0.6747], ["Sc", 0.3398, 0.8317, 0.9342], ["O", 0.8581, 0.6912, 0.9567], ["O", 0.1328, 0.2478, 0.7888], ["Sc", 0.5289, 0.0481, 0.8808], ["O", 0.9808, 0.1534, 0.7232], ["O", 0.1657, 0.3501, 0.9585], ["O", 0.5012, 0.8627, 0.9073], ["O", 0.6936, 0.2321, 0.8556], ["O", 0.3231, 0.1592, 0.6738], ["O", 0.4467, 0.7744, 0.7785], ["O", 0.6597, 0.8195, 0.674], ["O", 0.4972, 0.337, 0.8995], ["Sc", 0.0523, 0.0722, 0.826], ["Sc", 0.1674, 0.6557, 0.7016], ["Sc", 0.991, 0.8231, 0.7009], ["O", 0.9842, 0.5183, 0.9599], ["O", 0.5684, 0.2778, 0.8107], ["O", 0.9414, 0.3846, 0.8434], ["Sc", 0.8353, 0.1724, 0.87], ["O", 0.8538, 0.0354, 0.9092], ["Sc", 0.6519, 0.4887, 0.7966], ["O", 0.5134, 0.7448, 0.8374], ["O", 0.6793, 0.3424, 0.9596], ["O", 0.3139, 0.9664, 0.9048], ["O", 0.9865, 0.493, 0.6736], ["O", 0.9826, 0.9815, 0.6745], ["Sc", 0.5086, 0.9525, 0.7606], ["Sc", 0.3214, 0.3467, 0.8798], ["O", 0.2977, 0.2543, 0.7285], ["O", 0.7338, 0.5411, 0.8396], ["Sc", 0.33, 0.3411, 0.8105], ["Sc", 0.1015, 0.394, 0.8156], ["O", 0.7594, 0.9681, 0.7741], ["Sc", 0.828, 0.8359, 0.7744], ["O", 0.4908, 0.9909, 0.6722], ["Ta", 0.8195, 0.4861, 0.7004], ["O", 0.6967, 0.8492, 0.9568], ["O", 0.4967, 0.1561, 0.7187], ["O", 0.3404, 0.1577, 0.9593], ["O", 0.5929, 0.0616, 0.8008], ["Sc", 0.1905, 0.027, 0.93], ["O", 0.0637, 0.9324, 0.8523], ["Sc", 0.9482, 0.1469, 0.7698], ["O", 0.64, 0.9881, 0.7208], ["Sc", 0.646, 0.6486, 0.7011], ["O", 0.0165, 0.0158, 0.9555], ["O", 0.0156, 0.8308, 0.9104], ["O", 0.8802, 0.5172, 0.9066], ["Ta", 0.4219, 0.0781, 0.8144], ["O", 0.8261, 0.8209, 0.7226], ["O", 0.1115, 0.49, 0.7275], ["Sc", 0.2291, 0.0996, 0.7629], ["O", 0.807, 0.4602, 0.7834], ["O", 0.1251, 0.5808, 0.7958], ["O", 0.3337, 0.674, 0.9602], ["O", 0.0272, 0.9948, 0.7769], ["O", 0.6687, 0.486, 0.7203], ["Sc", 0.3379, 0.5157, 0.9417], ["O", 0.9829, 0.3409, 0.9016], ["Sc", 0.0242, 0.1915, 0.9306], ["Sc", 0.4593, 0.5924, 0.7672], ["O", 0.4552, 0.4078, 0.8453], ["O", 0.9272, 0.309, 0.7821], ["O", 0.155, 0.6738, 0.9085], ["O", 0.4992, 0.6621, 0.7228], ["O", 0.1394, 0.3072, 0.6737], ["Sc", 0.4714, 0.3186, 0.705], ["O", 0.3286, 0.8858, 0.833], ["O", 0.8235, 0.1525, 0.6743], ["O", 0.1839, 0.1864, 0.909], ["O", 0.8243, 0.8452, 0.8213], ["O", 0.8875, 0.1184, 0.8284], ["Sc", 0.4826, 0.8064, 0.6976], ["O", 0.847, 0.184, 0.9585], ["O", 0.165, 0.8272, 0.9581], ["O", 0.2048, 0.5656, 0.8548], ["O", 0.5024, 0.9804, 0.9599], ["O", 0.4577, 0.4069, 0.7756], ["O", 0.1703, 0.2754, 0.8461], ["Sc", 0.6869, 0.9288, 0.821], ["Sc", 0.8142, 0.9837, 0.7022], ["Sc", 0.5924, 0.352, 0.8595], ["O", 0.6578, 0.6547, 0.7761], ["Sc", 0.7633, 0.2854, 0.811], ["O", 0.6824, 0.1646, 0.9107], ["Sc", 0.3265, 0.9887, 0.7002], ["Sc", 0.0013, 0.3295, 0.7003], ["Ta", 0.0413, 0.523, 0.8743], ["Sc", 0.1529, 0.1564, 0.6979], ["Sc", 0.1845, 0.867, 0.8675]]}, "structure_after_r2scan": {"lattice_angstrom": [[9.567, 5.524, 0.0], [-9.567, 5.524, 0.0], [0.0, 0.0, 44.374]], "sites_fractional": [["Ga", 0.9966, 0.4976, 0.6314], ["Ga", 0.1631, 0.8288, 0.6325], ["Ga", 0.9957, 0.996, 0.6323], ["Ga", 0.1635, 0.3304, 0.6326], ["Ga", 0.3285, 0.6622, 0.6318], ["Ga", 0.3307, 0.1641, 0.632], ["Ga", 0.4968, 0.4944, 0.634], ["Ga", 0.6638, 0.8292, 0.6317], ["Ga", 0.4962, 0.996, 0.6307], ["Ga", 0.6644, 0.3318, 0.6306], ["Ga", 0.8301, 0.6625, 0.6316], ["Ga", 0.8311, 0.1636, 0.6322], ["N", 0.1628, 0.6637, 0.6174], ["N", 0.3287, 0.9963, 0.6178], ["N", 0.1629, 0.1629, 0.6181], ["N", 0.3315, 0.4962, 0.6185], ["N", 0.4974, 0.8292, 0.6175], ["N", 0.4969, 0.3298, 0.6176], ["N", 0.6633, 0.6623, 0.6182], ["N", 0.8303, 0.9968, 0.6179], ["N", 0.6647, 0.1642, 0.6176], ["N", 0.8311, 0.498, 0.617], ["N", 0.9969, 0.8301, 0.6181], ["N", 0.997, 0.331, 0.6178], ["Ga", 0.1663, 0.6666, 0.5737], ["Ga", 0.3325, 0.9996, 0.5738], ["Ga", 0.1662, 0.1663, 0.574], ["Ga", 0.3334, 0.4994, 0.5743], ["Ga", 0.4998, 0.8326, 0.5737], ["Ga", 0.4994, 0.3332, 0.5738], ["Ga", 0.666, 0.6657, 0.5741], ["Ga", 0.8331, 0.9997, 0.5739], ["Ga", 0.6668, 0.1664, 0.5737], ["Ga", 0.8334, 0.5001, 0.5734], ["Ga", 0.9998, 0.8331, 0.574], ["Ga", 0.9998, 0.3331, 0.5739], ["N", 0.0, 0.5, 0.5594], ["N", 0.1667, 0.8333, 0.5594], ["N", 0.0, 0.0, 0.5594], ["N", 0.1667, 0.3333, 0.5594], ["N", 0.3333, 0.6667, 0.5594], ["N", 0.3333, 0.1667, 0.5594], ["N", 0.5, 0.5, 0.5594], ["N", 0.6667, 0.8333, 0.5594], ["N", 0.5, 0.0, 0.5594], ["N", 0.6667, 0.3333, 0.5594], ["N", 0.8333, 0.6667, 0.5594], ["N", 0.8333, 0.1667, 0.5594], ["Ga", 0.0, 0.5, 0.5152], ["Ga", 0.1667, 0.8333, 0.5152], ["Ga", 0.0, 0.0, 0.5152], ["Ga", 0.1667, 0.3333, 0.5152], ["Ga", 0.3333, 0.6667, 0.5152], ["Ga", 0.3333, 0.1667, 0.5152], ["Ga", 0.5, 0.5, 0.5152], ["Ga", 0.6667, 0.8333, 0.5152], ["Ga", 0.5, 0.0, 0.5152], ["Ga", 0.6667, 0.3333, 0.5152], ["Ga", 0.8333, 0.6667, 0.5152], ["Ga", 0.8333, 0.1667, 0.5152], ["N", 0.1667, 0.6667, 0.5008], ["N", 0.3333, 1.0, 0.5008], ["N", 0.1667, 0.1667, 0.5008], ["N", 0.3333, 0.5, 0.5008], ["N", 0.5, 0.8333, 0.5008], ["N", 0.5, 0.3333, 0.5008], ["N", 0.6667, 0.6667, 0.5008], ["N", 0.8333, 1.0, 0.5008], ["N", 0.6667, 0.1667, 0.5008], ["N", 0.8333, 0.5, 0.5008], ["N", 0.0, 0.8333, 0.5008], ["N", 1.0, 0.3333, 0.5008], ["Ga", 0.1667, 0.6667, 0.4567], ["Ga", 0.3333, 1.0, 0.4567], ["Ga", 0.1667, 0.1667, 0.4567], ["Ga", 0.3333, 0.5, 0.4567], ["Ga", 0.5, 0.8333, 0.4567], ["Ga", 0.5, 0.3333, 0.4567], ["Ga", 0.6667, 0.6667, 0.4567], ["Ga", 0.8333, 1.0, 0.4567], ["Ga", 0.6667, 0.1667, 0.4567], ["Ga", 0.8333, 0.5, 0.4567], ["Ga", 0.0, 0.8333, 0.4567], ["Ga", 1.0, 0.3333, 0.4567], ["N", 0.0, 0.5, 0.4423], ["N", 0.1667, 0.8333, 0.4423], ["N", 0.0, 0.0, 0.4423], ["N", 0.1667, 0.3333, 0.4423], ["N", 0.3333, 0.6667, 0.4423], ["N", 0.3333, 0.1667, 0.4423], ["N", 0.5, 0.5, 0.4423], ["N", 0.6667, 0.8333, 0.4423], ["N", 0.5, 0.0, 0.4423], ["N", 0.6667, 0.3333, 0.4423], ["N", 0.8333, 0.6667, 0.4423], ["N", 0.8333, 0.1667, 0.4423], ["Ga", 0.0, 0.5, 0.3982], ["Ga", 0.1667, 0.8333, 0.3982], ["Ga", 0.0, 0.0, 0.3982], ["Ga", 0.1667, 0.3333, 0.3982], ["Ga", 0.3333, 0.6667, 0.3982], ["Ga", 0.3333, 0.1667, 0.3982], ["Ga", 0.5, 0.5, 0.3982], ["Ga", 0.6667, 0.8333, 0.3982], ["Ga", 0.5, 0.0, 0.3982], ["Ga", 0.6667, 0.3333, 0.3982], ["Ga", 0.8333, 0.6667, 0.3982], ["Ga", 0.8333, 0.1667, 0.3982], ["N", 0.1667, 0.6667, 0.3838], ["N", 0.3333, 1.0, 0.3838], ["N", 0.1667, 0.1667, 0.3838], ["N", 0.3333, 0.5, 0.3838], ["N", 0.5, 0.8333, 0.3838], ["N", 0.5, 0.3333, 0.3838], ["N", 0.6667, 0.6667, 0.3838], ["N", 0.8333, 1.0, 0.3838], ["N", 0.6667, 0.1667, 0.3838], ["N", 0.8333, 0.5, 0.3838], ["N", 0.0, 0.8333, 0.3838], ["N", 1.0, 0.3333, 0.3838], ["H", 0.3333, 1.0, 0.3608], ["H", 0.1667, 0.1667, 0.3608], ["H", 0.3333, 0.5, 0.3608], ["H", 0.5, 0.8333, 0.3608], ["H", 0.6667, 0.6667, 0.3608], ["H", 0.6667, 0.1667, 0.3608], ["H", 0.8333, 0.5, 0.3608], ["H", 0.0, 0.8333, 0.3608], ["H", 1.0, 0.3333, 0.3608], ["Ga", 0.003, 0.5056, 0.0011], ["Ga", 0.1691, 0.8361, 0.0005], ["Ga", 0.0044, 0.0055, 0.9978], ["Ga", 0.1685, 0.3382, 0.0004], ["Ga", 0.3379, 0.6734, 0.0016], ["Ga", 0.3351, 0.1667, 0.0008], ["Ga", 0.502, 0.5021, 0.0012], ["Ga", 0.6721, 0.8371, 0.9982], ["Ga", 0.5032, 0.002, 0.0004], ["Ga", 0.6728, 0.3373, 0.0012], ["Ga", 0.8368, 0.6711, 0.9988], ["Ga", 0.8384, 0.1724, 0.0004], ["N", 0.1696, 0.6707, 0.0151], ["N", 0.3357, 0.0007, 0.0149], ["N", 0.1693, 0.1706, 0.014], ["N", 0.3359, 0.5039, 0.0149], ["N", 0.5073, 0.8367, 0.0149], ["N", 0.503, 0.3347, 0.0146], ["N", 0.6703, 0.6699, 0.0135], ["N", 0.8386, 0.0046, 0.0137], ["N", 0.6701, 0.1694, 0.0147], ["N", 0.8362, 0.5063, 0.015], ["N", 0.0028, 0.8388, 0.0137], ["N", 0.0028, 0.3391, 0.0149], ["Ga", 0.1669, 0.6672, 0.0588], ["Ga", 0.3337, 0.9998, 0.0586], ["Ga", 0.1664, 0.1667, 0.0581], ["Ga", 0.3334, 0.5003, 0.0586], ["Ga", 0.5017, 0.8339, 0.0584], ["Ga", 0.5003, 0.3333, 0.0585], ["Ga", 0.6677, 0.6677, 0.0579], ["Ga", 0.8342, 0.0004, 0.0578], ["Ga", 0.6671, 0.1667, 0.0585], ["Ga", 0.8336, 0.5013, 0.0586], ["Ga", 0.0002, 0.8343, 0.0579], ["Ga", 0.0003, 0.334, 0.0586], ["N", 0.0, 0.5, 0.073], ["N", 0.1667, 0.8333, 0.073], ["N", 0.0, 0.0, 0.073], ["N", 0.1667, 0.3333, 0.073], ["N", 0.3333, 0.6667, 0.073], ["N", 0.3333, 0.1667, 0.073], ["N", 0.5, 0.5, 0.073], ["N", 0.6667, 0.8333, 0.073], ["N", 0.5, 0.0, 0.073], ["N", 0.6667, 0.3333, 0.073], ["N", 0.8333, 0.6667, 0.073], ["N", 0.8333, 0.1667, 0.073], ["Ga", 0.0, 0.5, 0.1171], ["Ga", 0.1667, 0.8333, 0.1171], ["Ga", 0.0, 0.0, 0.1171], ["Ga", 0.1667, 0.3333, 0.1171], ["Ga", 0.3333, 0.6667, 0.1171], ["Ga", 0.3333, 0.1667, 0.1171], ["Ga", 0.5, 0.5, 0.1171], ["Ga", 0.6667, 0.8333, 0.1171], ["Ga", 0.5, 0.0, 0.1171], ["Ga", 0.6667, 0.3333, 0.1171], ["Ga", 0.8333, 0.6667, 0.1171], ["Ga", 0.8333, 0.1667, 0.1171], ["N", 0.1667, 0.6667, 0.1315], ["N", 0.3333, 1.0, 0.1315], ["N", 0.1667, 0.1667, 0.1315], ["N", 0.3333, 0.5, 0.1315], ["N", 0.5, 0.8333, 0.1315], ["N", 0.5, 0.3333, 0.1315], ["N", 0.6667, 0.6667, 0.1315], ["N", 0.8333, 1.0, 0.1315], ["N", 0.6667, 0.1667, 0.1315], ["N", 0.8333, 0.5, 0.1315], ["N", 0.0, 0.8333, 0.1315], ["N", 1.0, 0.3333, 0.1315], ["Ga", 0.1667, 0.6667, 0.1756], ["Ga", 0.3333, 1.0, 0.1756], ["Ga", 0.1667, 0.1667, 0.1756], ["Ga", 0.3333, 0.5, 0.1756], ["Ga", 0.5, 0.8333, 0.1756], ["Ga", 0.5, 0.3333, 0.1756], ["Ga", 0.6667, 0.6667, 0.1756], ["Ga", 0.8333, 1.0, 0.1756], ["Ga", 0.6667, 0.1667, 0.1756], ["Ga", 0.8333, 0.5, 0.1756], ["Ga", 0.0, 0.8333, 0.1756], ["Ga", 1.0, 0.3333, 0.1756], ["N", 0.0, 0.5, 0.19], ["N", 0.1667, 0.8333, 0.19], ["N", 0.0, 0.0, 0.19], ["N", 0.1667, 0.3333, 0.19], ["N", 0.3333, 0.6667, 0.19], ["N", 0.3333, 0.1667, 0.19], ["N", 0.5, 0.5, 0.19], ["N", 0.6667, 0.8333, 0.19], ["N", 0.5, 0.0, 0.19], ["N", 0.6667, 0.3333, 0.19], ["N", 0.8333, 0.6667, 0.19], ["N", 0.8333, 0.1667, 0.19], ["Ga", 0.0, 0.5, 0.2341], ["Ga", 0.1667, 0.8333, 0.2341], ["Ga", 0.0, 0.0, 0.2341], ["Ga", 0.1667, 0.3333, 0.2341], ["Ga", 0.3333, 0.6667, 0.2341], ["Ga", 0.3333, 0.1667, 0.2341], ["Ga", 0.5, 0.5, 0.2341], ["Ga", 0.6667, 0.8333, 0.2341], ["Ga", 0.5, 0.0, 0.2341], ["Ga", 0.6667, 0.3333, 0.2341], ["Ga", 0.8333, 0.6667, 0.2341], ["Ga", 0.8333, 0.1667, 0.2341], ["N", 0.1667, 0.6667, 0.2485], ["N", 0.3333, 1.0, 0.2485], ["N", 0.1667, 0.1667, 0.2485], ["N", 0.3333, 0.5, 0.2485], ["N", 0.5, 0.8333, 0.2485], ["N", 0.5, 0.3333, 0.2485], ["N", 0.6667, 0.6667, 0.2485], ["N", 0.8333, 1.0, 0.2485], ["N", 0.6667, 0.1667, 0.2485], ["N", 0.8333, 0.5, 0.2485], ["N", 0.0, 0.8333, 0.2485], ["N", 1.0, 0.3333, 0.2485], ["H", 0.3333, 1.0, 0.2715], ["H", 0.1667, 0.1667, 0.2715], ["H", 0.3333, 0.5, 0.2715], ["H", 0.5, 0.8333, 0.2715], ["H", 0.6667, 0.6667, 0.2715], ["H", 0.6667, 0.1667, 0.2715], ["H", 0.8333, 0.5, 0.2715], ["H", 0.0, 0.8333, 0.2715], ["H", 1.0, 0.3333, 0.2715], ["O", 0.6785, 0.339, 0.6724], ["Sc", 0.992, 0.5068, 0.7646], ["O", 0.9763, 0.6424, 0.7223], ["O", 0.3173, 0.6701, 0.6727], ["O", 0.3909, 0.5441, 0.8984], ["O", 0.3177, 0.5185, 0.8026], ["O", 0.8306, 0.651, 0.674], ["Sc", 0.8321, 0.3419, 0.9332], ["O", 0.6639, 0.99, 0.8627], ["Sc", 0.6554, 0.1574, 0.697], ["O", 0.3641, 0.016, 0.7717], ["O", 0.4835, 0.4841, 0.9597], ["Sc", 0.6762, 0.0083, 0.9355], ["O", 0.0228, 0.6776, 0.8584], ["O", 0.7376, 0.7555, 0.8883], ["O", 0.2754, 0.1293, 0.8081], ["O", 0.4245, 0.1292, 0.8561], ["Sc", 0.8456, 0.8568, 0.9267], ["O", 0.1564, 0.9832, 0.7212], ["Sc", 0.5473, 0.7402, 0.8797], ["Sc", 0.3279, 0.7025, 0.8166], ["O", 0.1557, 0.8244, 0.6745], ["O", 0.824, 0.3367, 0.7195], ["Sc", 0.5086, 0.3303, 0.9415], ["O", 0.3383, 0.8326, 0.7211], ["Sc", 0.8605, 0.7442, 0.8543], ["Ta", 0.0004, 0.6731, 0.9331], ["O", 0.5094, 0.4849, 0.6749], ["Sc", 0.3428, 0.8347, 0.9337], ["O", 0.8614, 0.6956, 0.9569], ["O", 0.1343, 0.2522, 0.789], ["Sc", 0.5326, 0.0526, 0.8803], ["O", 0.9825, 0.1578, 0.7227], ["O", 0.166, 0.3541, 0.959], ["O", 0.5052, 0.8678, 0.907], ["O", 0.6957, 0.2372, 0.8555], ["O", 0.3248, 0.1628, 0.6739], ["O", 0.4519, 0.7812, 0.7786], ["O", 0.6606, 0.8219, 0.6739], ["O", 0.5009, 0.3413, 0.8989], ["Sc", 0.0509, 0.0748, 0.8253], ["Sc", 0.1689, 0.6593, 0.7014], ["Sc", 0.9918, 0.826, 0.7009], ["O", 0.9854, 0.5225, 0.96], ["O", 0.5717, 0.2827, 0.8106], ["O", 0.9447, 0.3902, 0.8437], ["Sc", 0.839, 0.179, 0.8701], ["O", 0.8576, 0.0408, 0.9095], ["Sc", 0.6545, 0.4919, 0.796], ["O", 0.5161, 0.7523, 0.8371], ["O", 0.6799, 0.3451, 0.9595], ["O", 0.3171, 0.9704, 0.9045], ["O", 0.9878, 0.4962, 0.6735], ["O", 0.9835, 0.984, 0.6745], ["Sc", 0.5134, 0.9584, 0.7605], ["Sc", 0.3245, 0.3519, 0.8789], ["O", 0.2975, 0.2537, 0.7287], ["O", 0.7372, 0.5477, 0.8391], ["Sc", 0.3316, 0.3442, 0.8097], ["Sc", 0.1044, 0.3985, 0.8156], ["O", 0.7615, 0.9757, 0.7736], ["Sc", 0.8288, 0.8426, 0.7738], ["O", 0.4924, 0.9942, 0.6721], ["Ta", 0.8206, 0.4891, 0.7006], ["O", 0.7021, 0.8552, 0.9569], ["O", 0.4981, 0.1586, 0.7185], ["O", 0.3442, 0.1596, 0.9594], ["O", 0.5965, 0.067, 0.801], ["Sc", 0.1945, 0.0322, 0.9297], ["O", 0.0661, 0.9405, 0.8527], ["Sc", 0.9515, 0.1538, 0.7693], ["O", 0.6422, 0.9914, 0.7203], ["Sc", 0.6479, 0.652, 0.7012], ["O", 0.0209, 0.0219, 0.9555], ["O", 0.0197, 0.8367, 0.9106], ["O", 0.8826, 0.5214, 0.9065], ["Ta", 0.4246, 0.0832, 0.8141], ["O", 0.8274, 0.8252, 0.7226], ["O", 0.1132, 0.4937, 0.7272], ["Sc", 0.2299, 0.0978, 0.7626], ["O", 0.8098, 0.4634, 0.7831], ["O", 0.1279, 0.5863, 0.7958], ["O", 0.3394, 0.6776, 0.9601], ["O", 0.0284, 0.9996, 0.7765], ["O", 0.6706, 0.4895, 0.7206], ["Sc", 0.3372, 0.5174, 0.9409], ["O", 0.9872, 0.3468, 0.9018], ["Sc", 0.028, 0.1978, 0.9304], ["Sc", 0.4625, 0.5987, 0.7676], ["O", 0.4575, 0.411, 0.8446], ["O", 0.9316, 0.3152, 0.7824], ["O", 0.1573, 0.6747, 0.9092], ["O", 0.5029, 0.6668, 0.723], ["O", 0.1416, 0.3107, 0.6735], ["Sc", 0.4726, 0.3218, 0.7057], ["O", 0.3307, 0.8905, 0.8326], ["O", 0.825, 0.156, 0.6741], ["O", 0.1919, 0.1966, 0.9098], ["O", 0.8308, 0.8565, 0.8211], ["O", 0.8899, 0.1268, 0.8282], ["Sc", 0.4839, 0.8087, 0.6977], ["O", 0.8484, 0.188, 0.9585], ["O", 0.1682, 0.8303, 0.9582], ["O", 0.2087, 0.5729, 0.8548], ["O", 0.5053, 0.9834, 0.9597], ["O", 0.4607, 0.4122, 0.7747], ["O", 0.1726, 0.2797, 0.8458], ["Sc", 0.6902, 0.936, 0.8209], ["Sc", 0.8158, 0.9876, 0.702], ["Sc", 0.5967, 0.359, 0.859], ["O", 0.6606, 0.6614, 0.7773], ["Sc", 0.7663, 0.2885, 0.8109], ["O", 0.6865, 0.1694, 0.9103], ["Sc", 0.3283, 0.9917, 0.6998], ["Sc", 0.0037, 0.3338, 0.7], ["Ta", 0.0449, 0.5292, 0.8742], ["Sc", 0.154, 0.1594, 0.6978], ["Sc", 0.1888, 0.8759, 0.8668]]}, "definitions": "The barrier for holes is the channel's valence edge less the insulator's, and that for electrons is the insulator's conduction edge less the channel's. By our own rule, the glass's valence edge passes over one filled level for every 20 anions, which in oxides usually puts it 0.2 to 0.7 eV under the highest, and with nitrogen can put it further. Its conduction edge passes over up to as many empty levels that are spread over fewer than ten atoms.", "run_times": ["r²SCAN and HSE06 on the channel's crystal (4 atoms): 11 s on 16 vCPUs (Intel Xeon).", "melt, quench and vibrations of the glass with PET-MAD, 6 runs (104 atoms): 927 to 2,133 s each on 4 vCPUs (AMD EPYC, Intel Xeon).", "r²SCAN relaxation of the glass in the DFT code, 6 runs (104 atoms): 109 to 692 s each on 16 vCPUs (AMD EPYC, Intel Xeon).", "levels of the glass in the DFT code, once with HSE06 and twice with dielectric-dependent PBE0, 6 runs (104 atoms): 247 to 506 s each on 16 vCPUs (AMD EPYC, Intel Xeon).", "melt and quench of the insulator on the channel with PET-MAD, 10 runs (286 atoms): 874 to 1,644 s each on 16 vCPUs (AMD EPYC, Intel Xeon).", "r²SCAN relaxation of the stack in the DFT code, 10 runs (376 atoms): 306 to 692 s each on 16 vCPUs (AMD EPYC, Intel Xeon)."]}